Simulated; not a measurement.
{"formula": "Cs6AtBr5", "space_group": "C2/m", "property": "electric field gradients and quadrupole couplings", "method": {"name": "r²SCAN+rVV10", "program": "dft", "known_error": "In our tests on 74 crystals, 83 quadrupole couplings of various elements lay typically 10% from the measured ones, and within 25% four times in five, though small ones can be far off."}, "notes": ["The gradients are for atoms at rest. Vzz is the tensor's principal value of largest size. A coupling is the size of eQVzz/h, for the isotope's tabulated quadrupole moment Q (Stone, IAEA, INDC(NDS)-0833, 2021). A site's number counts its element's sites in the structure's order.", "Spin–orbit coupling is left out, which can move the gradients at and beside At. In our tests it moved some heavy elements' by next to nothing, and Bi's in Bi₂Se₃ by over half.", "We haven't compared a gradient at At with measurement, so the known error doesn't cover it.", "The remaining notes are on the crystal's structure and ground state.", "Nearly all the compounds of At from which the hull is built are copies of like elements' compounds, so a missing competing phase is likelier than usual.", "Spin–orbit coupling, left out unless a result names it, is strong in At. In our r²SCAN tests it raised four astatides' formation energies by 0.2 eV per At atom, lowered KAtF₄'s by as much, and narrowed the astatides' gaps by up to 0.9 eV.", "The gap in r²SCAN+rVV10 is typically 20 to 30% too narrow, by our tests.", "With spin–orbit coupling a gap in r²SCAN+rVV10 is usually too narrow, so it needn't be nearer the real one than the gap without."], "caution": "Some of these results are doubtful; see the notes after them.", "values": {"sites": {"Cs1": {"Vzz_1e21_V_per_m2": -1.3, "asymmetry": 0.89, "isotope": "133Cs", "quadrupole_coupling_size_MHz": 0.108, "highest_NQR_line_MHz": 0.021}, "Cs2": {"Vzz_1e21_V_per_m2": -1.37, "asymmetry": 0.51, "isotope": "133Cs", "quadrupole_coupling_size_MHz": 0.113, "highest_NQR_line_MHz": 0.024}, "At": {"Vzz_1e21_V_per_m2": -1.66, "asymmetry": 0.03}, "Br1": {"Vzz_1e21_V_per_m2": 1.58, "asymmetry": 0.85, "Vzz_axis": "along b", "isotope": "79Br", "quadrupole_coupling_size_MHz": 11.8, "highest_NQR_line_MHz": 6.57}, "Br2": {"Vzz_1e21_V_per_m2": 0.73, "asymmetry": 0.17, "Vzz_axis": "at 58° to its shortest bond (to Cs)", "isotope": "79Br", "quadrupole_coupling_size_MHz": 5.43, "highest_NQR_line_MHz": 2.73}, "Br3": {"Vzz_1e21_V_per_m2": 0.99, "asymmetry": 0.0, "Vzz_axis": "at 74° to its shortest bond (to Cs)", "isotope": "79Br", "quadrupole_coupling_size_MHz": 7.37, "highest_NQR_line_MHz": 3.69}}}, "structure": {"cell": {"a": 8.976, "b": 15.542, "c": 8.969, "beta": 109.58}, "sites": [["Cs", "4i", 0.2635, 0, 0.7442], ["Cs", "8j", 0.239, 0.3256, 0.7413], ["At", "2a", 0, 0, 0], ["Br", "2d", 0, 0.5, 0.5], ["Br", "4g", 0, 0.3319, 0], ["Br", "4h", 0, 0.1607, 0.5]], "relaxed_in": "r²SCAN+rVV10", "starting_structure": "a guess, made by putting other elements into another crystal's structure, with its cell estimated from like compounds, by learned potentials and a fit to DFT's volumes"}, "ground_state": {"method": "r²SCAN+rVV10", "program": "dft", "energy_above_hull_meV_per_atom": 49, "magnetic_order": "none"}, "notes_on_the_results": {"notes": ["By Löwdin's projections, Br1's p orbital along the axis of Vzz holds 1.81 electrons, and the two across it 1.82 each on average; Br2's p orbital along the axis of Vzz holds 1.82 electrons, and the two across it 1.82 each on average; Br3's p orbital along the axis of Vzz holds 1.82 electrons, and the two across it 1.82 each on average. These counts move charge from anions to cations, so they compare only between sites with like neighbours, and to about 0.03 electron. In our tests an imbalance of under 0.2 electron followed the gradient poorly.", "Where the asymmetry is near 1, Vzz's sign and axis say little."]}, "run_times": {"this_property": ["r²SCAN+rVV10 single point with electric field gradients (12 atoms, 80 k-points): 19 s on 16 vCPUs (Intel Xeon).", "r²SCAN+rVV10 single point (12 atoms, 80 k-points): 15 s on 16 vCPUs (Intel Xeon).", "Together these used 9.1 vCPU-minutes."]}}